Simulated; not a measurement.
{"formula": "BaAg2SnTe3Se", "space_group": "P1", "property": "Bader charges", "method": {"name": "r²SCAN+rVV10, with Bader's analysis of the density", "program": "our DFT code", "known_error": "In our tests on over 100 crystals, our DFT code's and VASP's mean charges of an element differed by 0.01 e in the median, and by about 0.3 e at most, in perchlorates, where our DFT code's match a calculation with all the electrons."}, "notes": ["A Bader charge is not an oxidation state: in a salt it's usually smaller, and in an alloy it also counts how the atoms share the space.", "Our own script averages the atoms' charges, and gives any maximum of the density on a bond between two like atoms of a non-metal or metalloid to those atoms.", "The values leave out spin–orbit coupling.", "The remaining notes are on the crystal's structure and ground state.", "r²SCAN+rVV10 puts Cu's and Ag's filled d levels too high, so such a compound's gap is typically 0.6 to 1.1 eV too narrow, and can close."], "caution": "The crystal's structure or ground state is in some doubt; see the notes after the results.", "structure": {"cell": {"a": 6.913, "b": 6.9, "c": 6.987, "alpha": 109.08, "beta": 115.9, "gamma": 102.51}, "sites": [["Ag", "1a", 0, 0, 0], ["Ag", "1a", 0.3768, 0.4158, 0.1493], ["Ba", "1a", 0.1834, 0.7509, 0.5073], ["Sn", "1a", 0.7131, 0.2148, 0.5096], ["Te", "1a", 0.1007, 0.5967, 0.916], ["Te", "1a", 0.3176, 0.267, 0.4892], ["Te", "1a", 0.6687, 0.2114, 0.0964], ["Se", "1a", 0.7298, 0.8581, 0.5378]], "relaxed_in": "r²SCAN+rVV10", "starting_structure": "a calculated one from the Open Quantum Materials Database"}, "values": {"mean_charges_e": {"Ag": 0.17, "Ba": 1.46, "Sn": 0.92, "Te": -0.63, "Se": -0.84}, "mean_basin_volumes_Å3": {"Ag": 23.4, "Ba": 29.0, "Sn": 22.7, "Te": 41.1, "Se": 33.7}}, "ground_state": {"method": "r²SCAN+rVV10", "program": "our DFT code", "energy_above_hull_meV_per_atom": 40, "magnetic_order": "none"}, "notes_on_the_results": {"notes": ["The remaining notes are on the crystal's structure and ground state.", "The crystal's relaxation moved far from the starting structure."]}, "run_times": {"this_property": ["Our DFT code, r²SCAN+rVV10 single point with Bader charges (8 atoms, 180 k-points): 30 s on 16 vCPUs (AMD EPYC)."]}}